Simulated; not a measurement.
{"formula": "K2NiI4", "space_group": "P-1", "property": "orbital make-up of the electronic states", "method": {"name": "r²SCAN+U+rVV10 (U = 2.4 eV on Ni), with Löwdin's projections of the states", "program": "our DFT code", "known_error": "In our tests on eleven compounds of Cr to Ni, VASP's U, which acts on other orbitals than our DFT code's, gave the d states 1 to 9 points more of the valence edge, in one made the lowest empty state another band's, and moved the d states' centre up by up to 0.4 eV and the anion's p down by up to 0.6 in the five where those were compared, while another choice of orbitals often changes a share by 10 to 60% of itself."}, "notes": ["Our DFT code projects the states on free atoms' orbitals, made orthogonal by Löwdin's method, and our own script averages over energy, so counts and shares are approximate.", "A shell's centre is the mean energy of the middle 80% of its filled states, over all its element's atoms, and its marks are the means around their 10% and 90% points. Its count includes its share of the bonds, so a formally empty shell has one too.", "Energies are from the valence-band top, and states are counted down to −12 eV, or −17 for K 3p and I 5p. A shell may have gaps between its marks, so its centre is a mean and needn't be a level. Weight in a distant band can pull a mark far out, and the centre too.", "The U lowers the filled states of the shell that it acts on and raises the empty ones, so these figures depend on its size.", "The shares of the highest filled and the lowest empty state are means over any states that are degenerate with them. Those within 0.3 eV can differ, since a flatter band nearby can outweigh that state.", "The rest of the states lies in shells that aren't named, such as most elements' outer s, or in no orbital, as between the atoms. Most metals' empty p shells aren't projected on, so their neighbours' counts and shares take in part of that weight.", "These states are calculated without spin–orbit coupling, which would split I 5p.", "The remaining notes are on the crystal's structure and ground state.", "In our tests on five chlorides and bromides, the gap in r²SCAN with a U was up to 1.5 eV too narrow.", "With spin–orbit coupling a gap in r²SCAN+U+rVV10 is usually too narrow, so it needn't be nearer the real one than the gap without.", "r²SCAN+U+rVV10 can choose the wrong magnetic order, or give one to a crystal that really has none."], "caution": "The crystal's structure or ground state is in some doubt; see the notes after the results.", "structure": {"cell": {"a": 7.564, "b": 7.89, "c": 9.696, "alpha": 89.96, "beta": 70.99, "gamma": 89.54}, "sites": [["K", "2i", 0.2176, 0.2325, 0.4462], ["K", "2i", 0.2541, 0.2641, 0.9352], ["Ni", "2i", 0.2368, 0.7494, 0.6942], ["I", "2i", 0.0014, 0.0001, 0.7668], ["I", "2i", 0.0039, 0.4999, 0.7473], ["I", "2i", 0.3965, 0.7622, 0.4143], ["I", "2i", 0.4083, 0.7349, 0.8852]], "relaxed_in": "r²SCAN+U+rVV10 (U = 2.4 eV on Ni)", "starting_structure": "a guess, made by putting other elements into another crystal's structure, and relaxing or resizing it with learned potentials"}, "values": {"filled_shells": {"K 3p": {"electrons_per_atom": 6.0, "centre_eV": -12.81, "lower_mark_eV": -12.9, "upper_mark_eV": -12.7}, "Ni 3d": {"electrons_per_atom": 8.4, "centre_eV": -3.75, "lower_mark_eV": -5.1, "upper_mark_eV": -1.5}, "I 5p": {"electrons_per_atom": 5.6, "centre_eV": -1.19, "lower_mark_eV": -2.8, "upper_mark_eV": -0.3}}, "shares_within_0.3_eV_of_the_valence_band_top_percent": {"I 5p": 92, "Ni 3d": 7, "the rest": 1}, "shares_within_0.3_eV_of_the_conduction_band_bottom_percent": {"Ni 3d": 76, "I 5p": 20, "the rest": 4}, "shares_of_the_highest_filled_state_percent": {"I 5p": 91, "Ni 3d": 8, "the rest": 1}, "shares_of_the_lowest_empty_state_percent": {"Ni 3d": 77, "I 5p": 18, "the rest": 5}}, "ground_state": {"method": "r²SCAN+U+rVV10", "program": "our DFT code", "energy_above_hull_meV_per_atom": 50, "magnetic_order": "antiferromagnetic"}, "notes_on_the_results": {"notes": ["The highest energy at which K 3p holds most of the states is −12.67 eV, and the next band begins 0.75 eV above that.", "The remaining notes are on the crystal's structure and ground state.", "The crystal's relaxation began in space group P2_1/m with 14 atoms in the primitive cell, and didn't keep that symmetry.", "The electrons with a U may settle in several states, and this is the lowest that a search found in this cell.", "The ground state's band edges weren't searched for again with spin–orbit coupling, so its gap with that may be too wide."]}, "run_times": {"this_property": ["Our DFT code, r²SCAN+U+rVV10 single point with density of states (28 atoms, 3×3×3 k-mesh, 6×6×6 k-mesh for the density of states, spin-polarised): 14 min on 16 vCPUs (Intel Xeon)."]}}